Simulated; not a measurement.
{"formula": "Cs4TlCa3Br12", "space_group": "Im-3m", "property": "magnetic ground state among collinear orders", "method": {"name": "r²SCAN+rVV10", "program": "dft", "known_error": "On insulators without a U in our tests, it told rightly whether a magnet has a net moment or is an antiferromagnet in 124 of 135, missed measured ordered moments by 0.4 μB on average, and gave an order to 9 of 22 that really have none. Its competing phases and elements may have used any of our builds. Put on one zero, their energies agreed within 0.13 meV per atom in nine of ten, but about one magnetic run in fifty ended in another state."}, "notes": ["The moments are spins alone, and a site's is that within a sphere whose radius is about 0.4 of its atom's shortest bond.", "A label such as Br2 counts that element's sites, in the structure's order.", "The values with spin–orbit coupling rest on a further run, with no atom moved and the spins started along c. All the others leave it out."], "caution": "Some of these results are doubtful; see the notes after them.", "structure": {"cell": {"a": 11.383}, "sites": [["Cs", "8c", 0.25, 0.25, 0.25], ["Tl", "2a", 0, 0, 0], ["Ca", "6b", 0, 0.5, 0.5], ["Br", "12d", 0.25, 0, 0.5], ["Br", "12e", 0.2533, 0, 0]], "relaxed_in": "r²SCAN+rVV10", "starting_structure": "a calculated one from the Alexandria database"}, "values": {"magnetic_order": "antiferromagnetic", "kind_of_order_is_decided_in_this_method": false, "net_moment_μB_per_formula_unit": 0.0, "site_moments_μB": {"Tl": [0.26, -0.26], "Br2": [0.07, -0.07]}, "with_spin_orbit": {"sizes_of_spin_moments_μB": {"Tl": 0.27}}, "without_it_on_the_same_k_points": {"sizes_of_spin_moments_μB": {"Tl": 0.27}}, "list_of_orders": [{"order": "the ground state's order (spins opposed in half of the Tl–Tl pairs at 9.86 Å)", "energy_meV_per_magnetic_atom": -8.5}, {"order": "parallel spins", "energy_meV_per_magnetic_atom": 0}, {"order": "spins opposed in all of the Tl–Tl pairs at 9.86 Å", "energy_meV_per_magnetic_atom": 0.1}, {"order": "no moments", "energy_meV_per_magnetic_atom": 38}]}, "ground_state": {"method": "r²SCAN+rVV10", "program": "dft", "energy_above_hull_meV_per_atom": 40}, "notes_on_the_results": {"notes": ["Its opposed spins lie so far apart that its lead over parallel ones probably comes from another filling of the orbitals, and not from their coupling, so the kind of order isn't decided.", "By their coarse meshes of k-points, the list's energies can be several meV off.", "Spins are opposed in half of the Tl–Tl pairs at 9.86 Å and in 2/3 at 11.38 Å. The spins form alternating (110) layers, 8.0 Å apart. With its spins parallel, the net moment is 0.96 μB per formula unit, which counts the spin outside the spheres too.", "This is the lowest state found from four collinear starts. The list's distances and energies, per Tl, are from rougher runs with fewer k-points, on the structure relaxed from parallel spins. With the full k-points, and relaxed only where that promised a gain, this state lies 12.5 meV per Tl below parallel spins. Relaxing this order promised next to no gain, so its structure is the one to which the parallel start relaxed.", "The ground state's band edges weren't searched for again with spin–orbit coupling, so its gap with that may be too wide.", "In r²SCAN+rVV10, a gap as narrow as this crystal's is often half the real one, or less.", "By the formula's charges, its Tl has a partly filled s shell, so in the real crystal those ions may split into two valences, and have no moments. In our tests the lowest forms of BaBiO₃, SrBiO₃ and BiO₂ had two Bi sites and no moments."]}}